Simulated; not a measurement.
{"material": "amorphous SiO₂/largely crystalline HfO₂ with an oxide layer of 50% Nd and 50% Sc, at 3.6×10¹⁴ cations/cm²", "family": "thinner and thicker dipole layers between amorphous silica and largely crystalline hafnia", "design": {"dopant": "Sc", "codopant": "Nd", "share": 50, "cations": 4}, "added_cations_1e14_per_cm2": {"Nd": 1.81, "Sc": 1.81}, "method": "Learned potentials made this structure. NEP89 quenched the two films, and PET-MAD relaxed them, and then, with every mass set to 25 u, melted the middle of the stack at 5000 K, held it at 3200 K for 4.5 ps, cooled it to 1400 K in 9 ps and then to 100 K, and relaxed it. r²SCAN in our DFT code at 500 eV (PAW, Γ point, dipole correction) then relaxed it for up to 12 steps, towards 0.12 eV/Å. Atoms tagged 0 stayed where the potentials put them, and those tagged 2 moved as one body. The undoped stacks' and crystalline oxides' values were calculated beforehand in our DFT code, with the same PAW files. A threshold shift is the vacuum step of a blank, which is the same stack with a layer of HfO₂, less this stack's. The learned potential is poor for open 4f shells, so it melted La in place of Nd, and only the DFT relaxation tells the two apart. There Nd is trivalent, with its 4f electrons held in the core, so their levels are left out of the gap. The blank's layer has as many cations as this one. What HSE06 adds to the blank is taken from a blank with eight. No cell was tested for whether bonds still join the silica to the hafnia.", "check_against_measurements": "At this dose the method failed its check. With La, Al and Y, mean shifts from the blank were 0.165 V off, where predicting no shift gives 0.166, though the three came out in the measured order. From the stack with no layer, which wasn't the check's zero, they were 0.05 V off. The measured values were interpolated or scaled from other doses, and the other elements and quantities are unchecked at this one. No measured shift was compared for Nd. Measured with Sc alone, in other stacks: −0.05 V for a whole film of its oxide, with fixed charge taken out (Adachi et al., ECS Transactions 11(4), 157, 2007).", "limits": "There is no silicon channel, gate metal or fixed charge, and the layer was put at the interface by hand. The potentials have no explicit long-range electrostatics. PET-MAD's energies favour large dipoles more than r²SCAN's do, so it probably exaggerates differences between layers. The slab's free faces can set its gap. The melt's height is fixed by an assumed volume for each oxide, which the added thickness mostly repeats.", "note": "This is one small glass. Its step scatters from glass to glass by 0.6 to 1.2 V, depending on the layer, so only the mean of many is a prediction. A state's shares are as our DFT code divides it among the atoms, and another division would give other shares.", "caution": "Some of these results are doubtful; see the notes after them.", "zero_of_the_shifts": "The blank only adds HfO₂ to HfO₂, which should shift nothing, yet its vacuum step lies 0.21 ± 0.05 V from that of the stack with no layer, for an unknown cause. So the zero of these shifts is unsure by about that much, and those from the blank were mostly more negative than the measured ones.", "threshold_shift_of_all_cells_V": {"mean": -0.239, "standard_error": 0.07, "cells": 127, "mean_from_the_stack_with_no_layer": -0.028}, "r2SCAN": {"vacuum_step_hafnia_less_silica_eV": -1.861, "slab_gap_eV": 4.188, "highest_filled_state_shares": {"Si": 0.01, "O": 0.94, "Hf": 0.05, "Nd": 0.0, "Sc": 0.01}, "lowest_empty_state_shares": {"Si": 0.0, "O": 0.38, "Hf": 0.51, "Nd": 0.01, "Sc": 0.1}, "threshold_shift_V": -0.002, "largest_force_left_eV_per_angstrom": 0.089, "dopants": {"Nd": {"effective_coordination_number": 5.88, "oxygen_bond_angstrom": 2.429, "share_of_its_oxygens_on_Si": 0.45, "share_of_its_oxygens_on_Hf": 0.64}, "Sc": {"effective_coordination_number": 4.46, "oxygen_bond_angstrom": 2.08, "share_of_its_oxygens_on_Si": 0.44, "share_of_its_oxygens_on_Hf": 0.56}}, "Si_O_Si_bridges": 43, "oxygens_on_one_Si": 10, "O_O_bonds": 0}, "structure_from_the_learned_potentials": {"cell_angstrom": [10.5, 10.5, 28.0], "elements": "Si O Si O O O O O O Si O O O O Si Si O Si O Si O O O O Si O Si Si O O Si O O Si Si Si O O O Si O Si O O O Si Si Si Si O O O O O O O O O O O Si Si O O Si O O Si O O O O Hf O O O O O O O O O O O Hf Hf Hf O Hf O O O O O Hf Hf O O Hf O Hf O O O Hf O O O O Hf Hf O O Hf O O O O Hf Hf O O Hf Hf O O Hf O O Hf O O O Hf Hf O O O Hf O Hf O Hf O O O O Nd O O Sc Nd O Sc", "tags": "1110101011001010111000011000011000001001101011011110011011100010000111001111212221121112122211122121222212112221222121112112111221111221122122221111111111", "positions_angstrom": [[5.307, 0.682, 12.464], [2.012, 2.476, 10.609], [1.201, 7.844, 13.789], [9.895, 1.526, 6.339], [4.87, 0.943, 13.994], [2.95, 8.216, 5.617], [2.756, 7.548, 14.064], [3.954, 6.67, 9.042], [0.878, 3.586, 15.366], [9.29, 6.488, 15.19], [7.539, 0.433, 5.57], [5.524, 9.154, 5.542], [1.11, 7.784, 12.145], [8.316, 4.594, 7.982], [7.594, 9.526, 11.611], [4.426, 3.384, 8.865], [3.852, 0.936, 11.713], [7.184, 4.685, 9.164], [10.436, 1.023, 10.516], [0.412, 2.685, 6.882], [1.203, 8.597, 7.528], [1.874, 0.763, 8.506], [1.94, 2.366, 6.466], [5.55, 6.166, 11.993], [6.349, 7.071, 10.919], [10.326, 4.081, 6.317], [7.068, 9.426, 6.012], [8.041, 10.284, 8.612], [0.317, 2.795, 8.511], [5.433, 8.273, 10.231], [9.834, 1.05, 12.029], [9.375, 7.399, 7.562], [2.1, 6.208, 7.111], [9.219, 7.242, 5.945], [4.06, 9.236, 6.271], [2.875, 1.327, 7.316], [0.377, 1.363, 13.227], [3.12, 4.274, 8.536], [8.546, 5.795, 5.62], [7.31, 2.971, 11.878], [6.323, 1.713, 11.733], [1.636, 7.568, 6.338], [7.613, 7.912, 11.563], [5.764, 4.244, 8.511], [7.507, 3.759, 10.479], [3.42, 2.497, 11.4], [8.265, 1.59, 6.447], [4.115, 8.23, 9.302], [1.449, 7.675, 10.565], [4.535, 3.132, 10.432], [7.589, 10.17, 10.12], [0.289, 7.352, 5.412], [3.415, 0.221, 6.272], [8.803, 2.357, 12.253], [2.75, 8.608, 10.148], [9.588, 9.929, 8.276], [6.172, 9.83, 12.363], [3.479, 3.4, 12.75], [7.025, 6.192, 9.72], [7.849, 1.303, 8.026], [10.303, 8.498, 8.326], [2.657, 5.803, 8.586], [1.643, 6.19, 9.84], [7.112, 9.356, 7.644], [8.732, 4.411, 6.438], [4.313, 8.902, 7.823], [8.168, 8.371, 5.41], [1.024, 1.741, 9.541], [0.78, 9.193, 14.629], [0.078, 8.211, 9.878], [4.19, 2.051, 7.962], [7.878, 3.098, 5.946], [4.058, 7.607, 15.561], [6.753, 3.738, 13.206], [0.923, 5.878, 18.86], [4.626, 5.695, 15.117], [0.867, 4.223, 22.588], [7.746, 0.587, 14.966], [4.368, 4.223, 22.588], [0.868, 9.472, 22.589], [9.62, 1.814, 20.579], [4.365, 0.452, 18.995], [4.673, 2.872, 18.22], [7.868, 9.471, 22.588], [7.41, 9.294, 15.998], [4.224, 4.484, 16.984], [6.02, 6.891, 18.501], [4.369, 9.471, 22.589], [2.517, 7.227, 18.374], [6.119, 9.789, 20.769], [6.117, 1.816, 20.579], [9.619, 9.788, 20.768], [6.128, 5.312, 17.208], [9.456, 9.114, 16.985], [0.926, 4.67, 17.062], [2.617, 8.321, 22.16], [4.365, 7.031, 22.526], [0.836, 8.485, 18.52], [9.619, 3.072, 22.161], [5.704, 8.601, 15.261], [4.369, 5.656, 21.058], [7.87, 4.222, 22.589], [7.871, 7.03, 22.529], [4.37, 1.782, 22.536], [9.495, 7.625, 18.395], [2.618, 4.541, 20.77], [6.013, 0.316, 16.85], [0.149, 6.642, 14.323], [9.619, 4.536, 20.766], [6.119, 3.071, 22.162], [9.619, 8.321, 22.16], [2.309, 3.463, 17.755], [0.868, 7.03, 22.533], [4.37, 0.409, 21.063], [2.613, 7.067, 20.575], [4.232, 5.735, 18.971], [0.869, 1.781, 22.535], [2.408, 8.403, 16.634], [8.017, 4.628, 17.204], [0.879, 9.714, 16.596], [2.62, 1.819, 20.581], [2.392, 0.741, 16.634], [9.652, 1.646, 18.344], [2.618, 3.073, 22.164], [10.167, 1.093, 16.527], [4.508, 7.808, 17.65], [2.819, 1.626, 18.384], [6.12, 4.539, 20.771], [6.119, 7.064, 20.577], [6.074, 1.468, 18.446], [8.008, 5.856, 18.887], [0.909, 0.836, 18.912], [7.957, 0.737, 18.934], [7.87, 0.406, 21.062], [0.868, 5.658, 21.059], [8.603, 4.959, 15.249], [2.609, 5.845, 16.789], [7.868, 1.78, 22.531], [0.87, 0.409, 21.062], [9.784, 6.298, 16.828], [7.871, 5.656, 21.06], [9.622, 7.064, 20.577], [6.118, 8.322, 22.159], [2.62, 9.793, 20.772], [7.29, 2.762, 17.042], [4.428, 3.069, 15.568], [7.417, 8.222, 17.926], [2.552, 1.981, 14.565], [9.744, 3.616, 17.84], [8.253, 7.668, 15.04], [6.078, 1.642, 15.397], [9.376, 2.43, 14.78], [8.921, 10.212, 12.278], [5.034, 4.834, 13.342]]}, "structure_after_r2SCAN": {"cell_angstrom": [10.5, 10.5, 28.0], "elements": "Si O Si O O O O O O Si O O O O Si Si O Si O Si O O O O Si O Si Si O O Si O O Si Si Si O O O Si O Si O O O Si Si Si Si O O O O O O O O O O O Si Si O O Si O O Si O O O O Hf O O O O O O O O O O O Hf Hf Hf O Hf O O O O O Hf Hf O O Hf O Hf O O O Hf O O O O Hf Hf O O Hf O O O O Hf Hf O O Hf Hf O O Hf O O Hf O O O Hf Hf O O O Hf O Hf O Hf O O O O Nd O O Sc Nd O Sc", "tags": "1110101011001010111000011000011000001001101011011110011011100010000111001111212221121112122211122121222212112221222121112112111221111221122122221111111111", "positions_angstrom": [[5.377, 0.679, 12.401], [2.035, 2.475, 10.58], [1.594, 8.015, 13.675], [9.895, 1.526, 6.339], [5.02, 0.996, 13.941], [2.95, 8.216, 5.617], [3.188, 7.828, 13.804], [3.954, 6.67, 9.042], [1.226, 3.714, 15.131], [9.724, 6.639, 14.986], [7.539, 0.433, 5.57], [5.524, 9.154, 5.542], [1.255, 7.89, 12.088], [8.316, 4.594, 7.982], [7.659, 9.485, 11.594], [4.426, 3.384, 8.865], [3.89, 0.928, 11.71], [7.189, 4.683, 9.158], [10.491, 0.951, 10.478], [0.412, 2.685, 6.882], [1.203, 8.597, 7.528], [1.874, 0.763, 8.506], [1.94, 2.366, 6.466], [5.667, 6.046, 11.961], [6.39, 7.03, 10.906], [10.326, 4.081, 6.317], [7.068, 9.426, 6.012], [8.041, 10.284, 8.612], [0.317, 2.795, 8.511], [5.444, 8.23, 10.255], [9.927, 0.981, 11.998], [9.375, 7.399, 7.562], [2.1, 6.208, 7.111], [9.219, 7.242, 5.945], [4.06, 9.236, 6.271], [2.875, 1.327, 7.316], [0.522, 1.374, 13.131], [3.12, 4.274, 8.536], [8.546, 5.795, 5.62], [7.418, 2.913, 11.846], [6.386, 1.7, 11.646], [1.636, 7.568, 6.338], [7.653, 7.875, 11.552], [5.764, 4.244, 8.511], [7.54, 3.784, 10.494], [3.445, 2.48, 11.355], [8.265, 1.59, 6.447], [4.149, 8.224, 9.291], [1.494, 7.718, 10.508], [4.577, 3.095, 10.412], [7.608, 10.152, 10.119], [0.289, 7.352, 5.412], [3.415, 0.221, 6.272], [8.92, 2.312, 12.168], [2.774, 8.653, 10.074], [9.588, 9.929, 8.276], [6.234, 9.825, 12.325], [3.522, 3.407, 12.679], [7.054, 6.201, 9.671], [7.849, 1.303, 8.026], [10.303, 8.498, 8.326], [2.657, 5.803, 8.586], [1.654, 6.21, 9.834], [7.112, 9.356, 7.644], [8.732, 4.411, 6.438], [4.313, 8.902, 7.823], [8.168, 8.371, 5.41], [1.035, 1.736, 9.524], [1.162, 9.361, 14.501], [0.085, 8.211, 9.875], [4.19, 2.051, 7.962], [7.878, 3.098, 5.946], [4.501, 7.85, 15.301], [6.932, 3.562, 13.277], [1.389, 5.993, 18.608], [5.019, 5.925, 14.963], [1.331, 4.366, 22.304], [8.098, 0.812, 14.689], [4.832, 4.366, 22.304], [1.332, 9.615, 22.304], [10.084, 1.957, 20.295], [4.835, 0.617, 18.722], [5.139, 2.976, 17.791], [8.332, 9.614, 22.304], [7.864, 9.509, 15.732], [4.623, 4.684, 16.698], [6.462, 7.02, 18.216], [4.833, 9.615, 22.304], [2.946, 7.366, 18.102], [6.583, 9.932, 20.484], [6.581, 1.959, 20.295], [10.083, 9.932, 20.484], [6.576, 5.428, 16.946], [9.862, 9.338, 16.814], [1.347, 4.821, 16.793], [3.082, 8.464, 21.875], [4.829, 7.175, 22.242], [1.247, 8.599, 18.266], [10.083, 3.215, 21.877], [6.194, 8.759, 15.027], [4.833, 5.8, 20.774], [8.334, 4.366, 22.305], [8.335, 7.173, 22.245], [4.834, 1.925, 22.251], [9.879, 7.798, 18.159], [3.082, 4.684, 20.486], [6.462, 0.484, 16.56], [0.685, 6.749, 14.3], [10.083, 4.679, 20.482], [6.583, 3.215, 21.878], [10.083, 8.464, 21.876], [2.752, 3.622, 17.472], [1.332, 7.173, 22.248], [4.834, 0.553, 20.779], [3.077, 7.21, 20.291], [4.673, 5.86, 18.687], [1.333, 1.924, 22.25], [2.864, 8.599, 16.421], [8.463, 4.787, 16.949], [1.308, 9.881, 16.456], [3.084, 1.962, 20.296], [2.863, 0.88, 16.416], [10.109, 1.802, 18.056], [3.082, 3.217, 21.879], [10.631, 1.282, 16.236], [4.946, 7.934, 17.382], [3.297, 1.798, 18.117], [6.584, 4.682, 20.486], [6.583, 7.208, 20.292], [6.55, 1.605, 18.136], [8.435, 6.008, 18.636], [1.36, 0.951, 18.614], [8.423, 0.883, 18.652], [8.334, 0.55, 20.777], [1.332, 5.802, 20.775], [9.028, 5.114, 14.982], [2.985, 6.019, 16.513], [8.333, 1.923, 22.246], [1.334, 0.552, 20.778], [10.138, 6.432, 16.638], [8.335, 5.799, 20.775], [10.086, 7.208, 20.293], [6.582, 8.465, 21.874], [3.084, 9.936, 20.487], [7.787, 2.906, 16.738], [4.739, 3.363, 15.167], [7.827, 8.372, 17.658], [2.71, 2.041, 14.418], [10.184, 3.771, 17.616], [8.75, 7.862, 14.803], [6.395, 1.867, 15.071], [9.653, 2.623, 14.568], [9.012, 10.145, 12.24], [5.164, 4.729, 13.366]]}, "notes_on_the_results": {"known_limit": "Where our DFT code holds a lanthanide's 4f shell in the core, it uses pslibrary's PAW files with an added f projector. That projector was set by agreement with VASP, so a repeat in VASP isn't wholly independent. "}, "run_times": ["melt and quench of 2 cells with the learned potential PET-MAD, 64 runs (154 atoms): 2,997 to 4,966 s each on 4 vCPUs (AMD EPYC, Intel Xeon).", "r²SCAN relaxation in our DFT code, 128 runs (154 atoms): 98 to 805 s each on 16 vCPUs (AMD EPYC, Intel Xeon).", "HSE06 single point in our DFT code, 4 runs (154 atoms): 372 to 585 s each on 16 vCPUs (AMD EPYC)."]}